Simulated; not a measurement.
{"formula": "LaMgCuP2", "space_group": "P3m1", "property": "relaxed structure and formation energy", "method": {"name": "r²SCAN", "program": "dft", "known_error": "On compounds other than oxides and halides in our tests, it missed measured formation enthalpies by 0.06 eV per atom and volumes by 1.6% on average. Its competing phases and elements may have used any of our builds. Put on one zero, their energies agreed within 0.13 meV per atom in nine of ten, but about one magnetic run in fifty ended in another state."}, "notes": ["A learned potential took the relaxation's first steps, and DFT finished it. No distortion of lower symmetry was looked for, except any that an order of spins or orbitals brings, so the crystal may be unstable against one.", "The hull is built from a list of measured and predicted phases of these elements, in the same method. Most of those were relaxed by a learned potential and then loosely by DFT, which in a few left the potential's cell as it was.", "In our tests the cohesive energies of 22 transition metals missed by 0.4 eV per atom on average, and a compound carries its elements' errors in proportion.", "A label such as P1 counts that element's sites, in the structure's order.", "Our list of phases has no other structure of this formula, so none was compared."], "structure": {"cell": {"a": 4.147, "c": 6.924}, "sites": [["La", "1a", 0, 0, 0], ["Mg", "1b", "1/3", "2/3", 0.4027], ["Cu", "1c", "2/3", "1/3", 0.6588], ["P", "1b", "1/3", "2/3", 0.7597], ["P", "1c", "2/3", "1/3", 0.2787]], "relaxed_in": "r²SCAN", "before_relaxation": {"source": "a guess, made by putting other elements into another crystal's structure, and relaxing or resizing it with learned potentials", "space_group": "P3m1", "cell": {"a": 4.155, "c": 6.917}, "sites": [["La", "1a", 0, 0, 0], ["Mg", "1b", "1/3", "2/3", 0.4017], ["Cu", "1c", "2/3", "1/3", 0.6631], ["P", "1b", "1/3", "2/3", 0.7596], ["P", "1c", "2/3", "1/3", 0.2732]]}}, "values": {"formation_energy_eV_per_atom": -1.057, "energy_above_hull_meV_per_atom": 0, "cohesive_energy_eV_per_atom": 4.32, "band_gap_eV": 0.72, "gap_is_direct": false, "least_direct_gap_eV": 1.43, "density_g_per_cm3": 4.65, "volume_Å3_per_atom": 20.62, "magnetic_order": "none", "dimensions_of_bonding": 3, "is_polar": true, "nearest_neighbours_Å": {"Mg–P": 2.47, "Cu–P": 2.49, "La–P": 2.92}, "neighbours": {"La": "6 P (3 at 2.92 and 3 at 3.08 Å) and 3 Cu at 3.36 Å [LaP₆ octahedron, angles 85 to 92°]", "Mg": "4 P (1 at 2.47 and 3 at 2.54 Å) and 3 Cu at 2.98 Å [MgP₄ tetrahedron]", "Cu": "4 P (3 at 2.49 and 1 at 2.63 Å), 3 Mg at 2.98 Å and 3 La at 3.36 Å [CuP₄ tetrahedron, angles 106 to 112°]", "P1": "1 Mg at 2.47 Å, 3 Cu at 2.49 Å and 3 La at 2.92 Å", "P2": "3 Mg at 2.54 Å, 1 Cu at 2.63 Å and 3 La at 3.08 Å"}, "shortest_distances_of_other_pairs_Å": {"La–Mg": 3.68}, "lowest_mixture_of_other_formulas": [{"formula": "Mg3P2", "space_group": "Ia-3", "share_of_atoms": 0.333, "formation_energy_eV_per_atom": -0.824, "structure_is_from": "the Materials Project"}, {"formula": "LaP", "space_group": "Fm-3m", "share_of_atoms": 0.296, "formation_energy_eV_per_atom": -1.823, "structure_is_from": "the Materials Project"}, {"formula": "La5Cu19P12", "space_group": "Cm", "share_of_atoms": 0.267, "formation_energy_eV_per_atom": -0.617, "structure_is_by_analogy": true}, {"formula": "LaCu4P2", "space_group": "Pnnm", "share_of_atoms": 0.104, "formation_energy_eV_per_atom": -0.604, "structure_is_from": "the Materials Project"}], "energy_above_that_mixture_meV_per_atom": -16}, "notes_on_the_results": {"notes": ["Through its 6 P, La shares edges with 6 La, 3 Mg and 3 Cu, and corners with 6 Mg and 6 Cu. Through its 4 P, Mg shares edges with 3 La and 3 Cu, and corners with 6 La and 6 Mg (Mg–P–Mg 109°). Through its 4 P, Cu shares edges with 3 La and 3 Mg, and corners with 6 La and 6 Cu (Cu–P–Cu 112°).", "The formation energy is relative to double hcp La, hcp Mg, fcc Cu and black P (measured enthalpies usually start from red P or else from white P, which lies higher).", "The relaxed crystal is itself among the listed phases, one built by analogy with a form of CeCuZnP₂.", "No moments survive from a start with parallel spins.", "The band gap is indirect, from Γ to L. The least direct gap lies at L.", "At its size, the gap in r²SCAN is typically 20 to 40% too narrow, by our tests, and can be under half the real one."]}, "run_times": {"relaxation_and_ground_state": ["The learned potential PET-MAD, first guess at the structure, which DFT may not use (5 atoms): 12 s on 4 vCPUs (AMD EPYC).", "r²SCAN single point, 3 runs (5 atoms): from 7 s (144 k-points, spin-polarised) to 10 s (576 k-points) on 4 vCPUs (AMD EPYC), summing to 25 s.", "r²SCAN relaxation (5 atoms, 240 k-points, 7 steps): 15 s on 4 vCPUs (AMD EPYC).", "r²SCAN single point with band energies, 3 runs (5 atoms, 288 k-points): from 8 s (bands at 15 k-points) to 14 s (bands at 174 k-points) on 4 vCPUs (AMD EPYC), summing to 33 s.", "Together these used 5.7 vCPU-minutes."]}}